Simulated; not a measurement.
{"formula": "CuNb2Te4", "space_group": "P3m1", "property": "one free layer's structure and bands, and the energy to peel it off the crystal", "method": {"name": "r²SCAN+rVV10", "program": "dft", "known_error": "Layers with moments or a Hubbard U are all but untested against measurement, and in our tests of r²SCAN+rVV10 on others its exfoliation energies lay within the wide scatter of measurements for three crystals and 35% under the one measurement for a fourth, and of gapless layers only graphene has been compared, whose work function it put 0.3 eV too low."}, "notes": ["The layer is polar, so its work functions are for its lower face and then its upper one, by the heights in its structure.", "The layer's values leave out spin–orbit coupling.", "r²SCAN can give a metal moments that the real one lacks, so the layer's may be false, and so may the bands that it has with them.", "The shortest contact between the crystal's layers is Te–Te.", "The layer was relaxed with about 14 Å of vacuum between its images, keeping its symmetry, and wasn't tested for distortions or unstable vibrations. Its cell is converged to about 0.3% by its stress, with any steps made between relaxations in fixed cells.", "The space group and the ground state are the bulk crystal's, as are the sizes of the errors in the later notes, though their warnings about the method hold for the layer too."], "caution": "Some of these results are doubtful; see the notes after them.", "structure": {"free_layer": {"layer_group_in_its_standard_setting": "p3m1", "cell": {"a": 3.765, "b": 3.765, "gamma": 120.0}, "columns": ["element", "x", "y", "height_Å", "moment_within_its_sphere_μB"], "atoms": [["Cu", 0.3333, 0.6667, 0.583, 0.0], ["Nb", 0.0, 0.0, -3.661, 0.39], ["Nb", 0.3333, 0.6667, 3.653, 0.01], ["Te", 0.3333, 0.6667, -5.444, 0.0], ["Te", 0.3333, 0.6667, -1.893, -0.01], ["Te", 0.0, 0.0, 1.877, 0.0], ["Te", 0.0, 0.0, 5.444, 0.0]], "relaxed_in": "r²SCAN+rVV10"}, "bulk_crystal": {"cell": {"a": 3.765, "c": 14.209}, "sites": [["Cu", "1a", 0, 0, 0], ["Nb", "1a", 0, 0, 0.2159], ["Nb", "1b", "1/3", "2/3", 0.7017], ["Te", "1a", 0, 0, 0.5772], ["Te", "1a", 0, 0, 0.8259], ["Te", "1b", "1/3", "2/3", 0.0909], ["Te", "1b", "1/3", "2/3", 0.3417]], "relaxed_in": "r²SCAN+rVV10", "starting_structure": "a guess, made by putting other elements into a known structure and scaling its cell"}}, "values": {"exfoliation_energy_meV_per_Å2": 25.6, "exfoliation_energy_meV_per_atom": 45, "exfoliation_energy_from_a_better_stacking_meV_per_Å2": 26.8, "layer_band_gap_eV": 0.0, "layer_states_at_fermi_level_per_eV_per_atom": 0.48, "layer_work_function_eV": [5.12, 5.31], "layer_step_in_vacuum_level_eV": 0.18, "layer_magnetic_order": "ferromagnetic", "layer_net_moment_μB_per_formula_unit": 0.58, "layer_thickness_between_outermost_nuclei_Å": 10.89, "layer_strain_when_freed_percent": 0.0, "layer_spacing_in_the_crystal_Å": 14.21, "shortest_contact_between_layers_Å": 3.99}, "ground_state": {"method": "r²SCAN+rVV10", "program": "dft", "energy_above_hull_meV_per_atom": 49, "magnetic_order": "none"}, "notes_on_the_results": {"notes": ["By an estimate from runs of rigid layers, the crystal would gain 1.2 meV/Å² by sliding its layers to another stacking.", "Unlike the crystal, the free layer has moments, from a start with parallel spins, which alone was tried.", "The remaining notes are on the crystal's structure and ground state.", "Another structure of this formula, one from the Materials Project in space group Pm, lies 31 meV per atom below the crystal."]}, "run_times": {"this_property": ["r²SCAN+rVV10 single point, 8 runs (7 atoms): from 7 s (225 k-points, spin-polarised, cell with vacuum) to 47 s (1,125 k-points) on 16 vCPUs, summing to 2.6 min.", "r²SCAN+rVV10 single point (7 atoms, 225 k-points, cell with vacuum): 15 s on 4 vCPUs (Intel Xeon).", "r²SCAN+rVV10 relaxation in a fixed cell, 2 runs (7 atoms, 225 k-points, spin-polarised, cell with vacuum, 5 steps): 18 to 21 s each on 16 vCPUs (Intel Xeon).", "r²SCAN+rVV10 single point with band energies (7 atoms, 225 k-points, bands at 121 k-points, spin-polarised, cell with vacuum): 29 s on 16 vCPUs (Intel Xeon).", "Together these used 61 vCPU-minutes."]}}